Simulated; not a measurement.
{"formula": "ScPd8Bi2", "space_group": "C2/m", "property": "electric field gradients and quadrupole couplings", "method": {"name": "r²SCAN", "program": "our DFT code", "known_error": "In our tests on 74 crystals, 83 quadrupole couplings of various elements lay typically 10% from the measured ones, and within 25% four times in five, though small ones can be far off."}, "notes": ["The gradients are for atoms at rest. Vzz is the tensor's principal value of largest size. A coupling is the size of eQVzz/h, for the isotope's tabulated quadrupole moment Q (Stone, IAEA, INDC(NDS)-0833, 2021, and for Bi arXiv:2503.19488). A site's number counts its element's sites in the structure's order. The gradients are calculated with harder PAW data than usual, which can change the gradients at elements other than Bi by about a tenth.", "Spin–orbit coupling is left out, which can move the gradients at and beside Bi. In our tests it moved some heavy elements' by next to nothing, and Bi's in Bi₂Se₃ by over half."], "caution": "Some of these results are doubtful; see the notes after them.", "structure": {"cell": {"a": 15.297, "b": 4.07, "c": 6.514, "beta": 109.54}, "sites": [["Sc", "2a", 0, 0, 0], ["Pd", "4i", 0.0818, 0, 0.4507], ["Pd", "4i", 0.1726, 0, 0.9272], ["Pd", "4i", 0.3657, 0, 0.8085], ["Pd", "4i", 0.4626, 0, 0.2606], ["Bi", "4i", 0.2971, 0, 0.3397]], "relaxed_in": "r²SCAN", "starting_structure": "a calculated one from the Alexandria database"}, "values": {"sites": {"Sc": {"Vzz_1e21_V_per_m2": 0.77, "asymmetry": 0.68, "isotope": "45Sc", "quadrupole_coupling_size_MHz": 4.07, "highest_NQR_line_MHz": 0.83}, "Pd1": {"Vzz_1e21_V_per_m2": 3.69, "asymmetry": 0.26, "isotope": "105Pd", "quadrupole_coupling_size_MHz": 58.9, "highest_NQR_line_MHz": 17.4}, "Pd2": {"Vzz_1e21_V_per_m2": 4.12, "asymmetry": 0.61, "isotope": "105Pd", "quadrupole_coupling_size_MHz": 65.8, "highest_NQR_line_MHz": 18.6}, "Pd3": {"Vzz_1e21_V_per_m2": -5.98, "asymmetry": 0.66, "isotope": "105Pd", "quadrupole_coupling_size_MHz": 95.4, "highest_NQR_line_MHz": 26.7}, "Pd4": {"Vzz_1e21_V_per_m2": 3.97, "asymmetry": 0.84, "isotope": "105Pd", "quadrupole_coupling_size_MHz": 63.3, "highest_NQR_line_MHz": 17.2}, "Bi": {"Vzz_1e21_V_per_m2": -19.9, "asymmetry": 0.12, "Vzz_axis": "towards a neighbouring Pd", "isotope": "209Bi", "quadrupole_coupling_size_MHz": 203, "highest_NQR_line_MHz": 33.7}}}, "ground_state": {"method": "r²SCAN", "program": "our DFT code", "energy_above_hull_meV_per_atom": 40, "magnetic_order": "none"}, "notes_on_the_results": {"notes": ["By Löwdin's projections, Bi's p orbital along the axis of Vzz holds 1.11 electrons, and the two across it 1.02 each on average. These counts move charge from anions to cations, so they compare only between sites with like neighbours, and to about 0.03 electron. In our tests an imbalance of under 0.2 electron followed the gradient poorly.", "The gradient at Pd1, Pd2, Pd3 and Pd4 is what is left of large parts that cancel. In our repeats of gradients over 0.3 × 10²¹ V/m² that passed our other checks, our DFT code's and VASP's sizes differed by over a quarter at 3 of 36 sites of Pd and 12 of 55 of Pt.", "At Sc, Pd1, Pd2, Pd3 and Pd4, a coarser mesh of k-points may change the gradient by up to a quarter, or by 0.04 × 10²¹ V/m² where it is small.", "Where the asymmetry is near 1, Vzz's sign and axis say little."]}, "run_times": {"this_property": ["Our DFT code, r²SCAN single point with electric field gradients, 2 runs (11 atoms, 800 eV cutoff): 57 s (450 k-points) and 2.5 min (1,080 k-points) on 16 vCPUs (Intel Xeon).", "Our DFT code, r²SCAN single point (11 atoms, 450 k-points): 33 s on 16 vCPUs (Intel Xeon).", "Together these used 63 vCPU-minutes."]}}